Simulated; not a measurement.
{"formula": "Tb2GeNbN5", "space_group": "Cmc2_1", "property": "relaxed structure and formation energy", "method": {"name": "r²SCAN", "program": "our DFT code", "known_error": "On compounds of trivalent lanthanides with 4f in the core in our tests, it missed measured volumes by 1.5% and five formation enthalpies by 0.1 eV per atom on average. Its competing phases and elements may have used any of our builds. Put on one zero, their energies agreed within 0.13 meV per atom in nine of ten, but about one magnetic run in fifty ended in another state."}, "notes": ["A learned potential took the relaxation's first steps, and DFT finished it. No distortion of lower symmetry was looked for, except any that an order of spins or orbitals brings, so the crystal may be unstable against one.", "The hull is built from a list of measured and predicted phases of these elements, in the same method. Most of those were relaxed by a learned potential and then loosely by DFT, which in a few left the potential's cell as it was.", "A label such as Tb1 counts that element's sites, in the structure's order.", "Our list of phases has no other structure of this formula, so none was compared.", "Tb is calculated as trivalent, with its 4f electrons held in the core, so their moment and levels are left out. Its PAW file is pslibrary's, regenerated with an added f projector that was set by agreement with VASP.", "Holding 4f in the core leaves false steps in formation energy from one lanthanide to the next. The energy above the hull mostly cancels these steps. A frozen 4f shell overstates the lanthanides' contraction. In our r²SCAN tests against measured cells, insulators' volumes were typically 2% too large with Pr or Nd and 1 to 2% too small with Dy to Tm, against 0.5% too large with Y, La or Lu."], "caution": "Some of these results are doubtful; see the notes after them.", "structure": {"cell": {"a": 3.169, "b": 13.67, "c": 10.101}, "sites": [["Tb", "4a", 0, 0.117, 0], ["Tb", "4a", 0, 0.1298, 0.4297], ["Ge", "4a", 0, 0.4915, 0.237], ["Nb", "4a", 0, 0.2251, 0.7067], ["N", "4a", 0, 0.0557, 0.6629], ["N", "4a", 0, 0.2859, 0.0691], ["N", "4a", 0, 0.2976, 0.3422], ["N", "4a", 0, 0.3695, 0.7038], ["N", "4a", 0, 0.4996, 0.4193]], "relaxed_in": "r²SCAN", "before_relaxation": {"source": "a calculated one from the Alexandria database", "space_group": "Cmc2_1", "cell": {"a": 3.194, "b": 13.774, "c": 10.159}, "sites": [["Tb", "4a", 0, 0.1173, 0], ["Tb", "4a", 0, 0.1297, 0.4303], ["Ge", "4a", 0, 0.4905, 0.2372], ["Nb", "4a", 0, 0.2255, 0.7071], ["N", "4a", 0, 0.056, 0.6615], ["N", "4a", 0, 0.2863, 0.0682], ["N", "4a", 0, 0.2981, 0.344], ["N", "4a", 0, 0.3701, 0.7037], ["N", "4a", 0, 0.4995, 0.4199]]}}, "values": {"formation_energy_eV_per_atom": -1.269, "energy_above_hull_meV_per_atom": 0, "band_gap_eV": 0.56, "gap_is_direct": false, "least_direct_gap_eV": 0.83, "density_g_per_cm3": 8.4, "volume_Å3_per_atom": 12.15, "magnetic_order_without_4f_moments": "none", "dimensions_of_bonding": 3, "is_polar": true, "nearest_neighbours_Å": {"Ge–N": 1.84, "Nb–N": 1.97, "Tb–N": 2.39}, "neighbours": {"Tb1": "8 N at 2.39 to 2.88 Å, 3 Tb (2 at 3.17 and 1 at 3.45 Å), 3 Nb (1 at 3.31 and 2 at 3.40 Å) and 4 Ge (2 at 3.34 and 2 at 3.43 Å) [1 more N at 3.51 Å]", "Tb2": "8 N at 2.39 to 2.78 Å, 3 Nb (1 at 3.09 and 2 at 3.39 Å), 2 Ge at 3.14 Å and 3 Tb (2 at 3.17 and 1 at 3.45 Å)", "Ge": "4 N (1 at 1.84, 2 at 1.87 and 1 at 1.93 Å) and 2 Tb at 3.14 Å [GeN₄ tetrahedron, angles 97 to 116°]", "Nb": "6 N at 1.97 to 2.36 Å, 6 Tb at 3.09 to 3.40 Å, 2 Nb at 3.17 Å and 2 Ge at 3.37 Å [NbN₆ octahedron, uneven bonds, angles 79 to 99°]", "N1": "2 Ge at 1.87 Å (116° apart), 1 Nb at 2.36 Å and 2 Tb at 2.56 and 2.88 Å", "N2 and N3": "2 Nb at 2.11 to 2.12 Å (97° apart) and 3 Tb at 2.41 to 2.53 Å", "N4": "1 Ge at 1.93 Å, 1 Nb at 1.97 Å (Ge–N–Nb 169°) and 4 Tb (2 at 2.60 and 2 at 2.78 Å)", "N5": "1 Ge at 1.84 Å and 4 Tb at 2.39 Å"}, "shortest_distances_of_other_pairs_Å": {"Ge–Ge": 3.17}, "lowest_mixture_of_other_formulas": [{"formula": "TbNb2N4", "space_group": "Cmcm", "share_of_atoms": 0.389, "formation_energy_eV_per_atom": -1.467, "structure_is_from": "OQMD"}, {"formula": "TbN", "space_group": "Fm-3m", "share_of_atoms": 0.333, "formation_energy_eV_per_atom": -1.939, "structure_is_from": "the Materials Project"}, {"formula": "Ge3N4", "space_group": "P6_3/m", "share_of_atoms": 0.259, "formation_energy_eV_per_atom": -0.164, "structure_is_from": "the Materials Project"}, {"formula": "N2", "space_group": "Pa-3", "share_of_atoms": 0.018, "formation_energy_eV_per_atom": -0.016, "structure_is_from": "the Materials Project"}], "energy_above_that_mixture_meV_per_atom": -10}, "notes_on_the_results": {"notes": ["With a gap as narrow as this crystal's, r²SCAN can put the wrong valley lowest, as it does in Ge.", "Through its 8 N, Tb1 shares faces with 3 Tb, edges with 3 Tb, 2 Ge and 3 Nb, and corners with 4 Tb, 2 Ge and 3 Nb. Through its 8 N, Tb2 shares faces with 3 Tb and 1 Nb, edges with 3 Tb, 2 Ge and 2 Nb, and corners with 4 Tb, 2 Ge and 2 Nb. Through its 4 N, Ge shares edges with 4 Tb, and corners with 4 Tb, 2 Ge (Ge–N–Ge 116°) and 3 Nb. Through its 6 N, Nb shares a face with 1 Tb, edges with 5 Tb and 2 Nb, and corners with 5 Tb and 3 Ge.", "The formation energy is relative to hcp Tb (taken without spin, though weak 5d moments would lower that metal by about 20 meV per atom in r²SCAN with 4f frozen), diamond Ge, bcc Nb and N₂ molecules.", "No moments survive from a start with parallel spins.", "The band gap is indirect, from Γ to the zone-boundary point k = (0, 1, 0). The least direct gap lies at a point near k = (0, 0.5, 0). Here k is in the reciprocal axes of the conventional cell.", "At its size, the gap in r²SCAN is typically 20 to 40% too narrow, by our tests, and can be under half the real one."]}, "run_times": {"relaxation_and_ground_state": ["The learned potential PET-OMat, first guess at the structure, which DFT may not use (18 atoms): 8 s on 4 vCPUs (Intel Xeon).", "Our DFT code, r²SCAN single point, 3 runs (18 atoms): from 47 s (180 k-points) to 63 s (192 k-points) on 4 vCPUs (Intel Xeon), summing to 2.8 min.", "Our DFT code, r²SCAN relaxation (18 atoms, 120 k-points, 7 steps): 18 s on 16 vCPUs (Intel Xeon).", "Our DFT code, r²SCAN single point with band energies (18 atoms, 120 k-points, bands at 134 k-points): 16 s on 16 vCPUs (Intel Xeon).", "Our DFT code, r²SCAN single point with band energies (18 atoms, 120 k-points, bands at 16 k-points): 48 s on 4 vCPUs (Intel Xeon).", "Together these used 24 vCPU-minutes."]}}